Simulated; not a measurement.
{"formula": "TiTaO4", "space_group": "P2_1/c", "property": "band gap and magnetic moments under pressure", "method": {"name": "r²SCAN+U (U = 1.4 eV on Ti), from cells of slightly less and more volume with the shape and atoms relaxed, at 0 K", "program": "dft", "known_error": "In our tests of r²SCAN on nine mostly stiff crystals without moments, the gap's dE/d ln V was on average 1.0 eV from the measured one and its dE/dP 7 meV per GPa, though a soft crystal's error per GPa can be many times that, and those tests say nothing of a magnet's slopes."}, "notes": ["The slopes leave out spin–orbit coupling, which can change them.", "The remaining notes are on the crystal's structure and ground state.", "r²SCAN+U can choose the wrong magnetic order, or give one to a crystal that really has none.", "A U can give moments to a compound with one d electron that really has none, as it does the metal SrVO₃, and VO₂, whose ions really pair."], "values": {"gap_slope_with_pressure_meV_per_GPa": -21.6, "gap_slope_with_log_volume_eV": 4.88, "least_direct_gap_slope_with_log_volume_eV": 3.97, "log_moment_slope_with_log_volume": 0.33, "hydrostatic_bulk_modulus_GPa": 226}, "structure": {"cell": {"a": 5.619, "b": 4.714, "c": 5.643, "beta": 113.39}, "sites": [["Ti", "2a", 0, 0, 0], ["Ta", "2d", 0.5, 0, 0.5], ["O", "4e", 0.1637, 0.1968, 0.366], ["O", "4e", 0.3587, 0.7078, 0.6668]], "relaxed_in": "r²SCAN+U (U = 1.4 eV on Ti)", "starting_structure": "a calculated one from the Alexandria database"}, "ground_state": {"method": "r²SCAN+U", "program": "dft", "energy_above_hull_meV_per_atom": 0, "band_gap_eV": 0.97, "band_gap_with_spin_orbit_eV": 0.96, "magnetic_order": "antiferromagnetic"}, "notes_on_the_results": {"notes": ["With 2% less and more volume (steps of 0.02 in ln V), and the shape and atoms relaxed, in the same magnetic order, the pressure changes by +4.71 and −4.32 GPa, which is a bulk modulus of 226 GPa. Each 1% of volume changes a by 0.34%, b by 0.37% and c by 0.28%, and the angles too.", "The r²SCAN+U gap changes by −97 meV when squeezed and by +98 meV when stretched, so dE/d ln V is 4.88 eV and dE/dP is −21.6 meV per GPa.", "The least direct gap changes by −78 meV when squeezed and by +81 meV when stretched, so its dE/d ln V is 3.97 eV and its dE/dP is −17.6 meV per GPa.", "The integral of the spin density's size, which is 0.18 μB per atom, changes by −0.67% when squeezed and by +0.63% when stretched, so d ln m/d ln V is 0.33."]}, "run_times": {"this_property": ["r²SCAN+U relaxation in a fixed cell, 7 runs (24 atoms, 144 k-points, spin-polarised): from 36 s (2 steps) to 66 s (4 steps) on 16 vCPUs, summing to 6.2 min.", "r²SCAN+U single point with band energies, 3 runs (24 atoms, 144 k-points, bands at 45 k-points, spin-polarised): 25 to 52 s each on 16 vCPUs, summing to 1.7 min.", "Together these used 2.1 vCPU-hours."]}}